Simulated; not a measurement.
{"formula": "Mg14GaSi", "space_group": "P-6m2", "property": "orbital make-up of the electronic states", "method": {"name": "r²SCAN, with Löwdin's projections of the states", "program": "our DFT code", "known_error": "In our tests on 61 crystals, our DFT code and VASP agreed within 0.05 eV on a centre and 1 point on a share nine times in ten, but another choice of orbitals often changes a share by 10 to 60% of itself, and typically moves a centre by 0.1 eV, or by 0.3 for an early metal's d and 0.7 for a metal's p."}, "notes": ["Our DFT code projects the states on free atoms' orbitals, made orthogonal by Löwdin's method, and our own script averages over energy, so counts and shares are approximate.", "A shell's centre is the mean energy of the middle 80% of its filled states, over all its element's atoms, and its marks are the means around their 10% and 90% points. Its count includes its share of the bonds, so a formally empty shell has one too.", "Energies are from the Fermi level, and states are counted down to −17 eV. A shell may have gaps between its marks, so its centre is a mean and needn't be a level. Weight in a distant band can pull a mark far out, and the centre too.", "Densities of states are of both spins, and are converged to about 5%, except beside narrow peaks and in dips. Those at the Fermi level are averaged over about 0.1 eV, so beside a steep edge they take in its tail."], "caution": "Some of these results are doubtful; see the notes after them.", "structure": {"cell": {"a": 6.223, "c": 10.111}, "sites": [["Mg", "2g", 0, 0, 0.2496], ["Mg", "3j", 0.8333, 0.1667, 0], ["Mg", "3k", 0.8345, 0.1655, 0.5], ["Mg", "6n", 0.4973, 0.5027, 0.2527], ["Ga", "1c", "1/3", "2/3", 0], ["Si", "1d", "1/3", "2/3", 0.5]], "relaxed_in": "r²SCAN", "starting_structure": "a calculated one from the Alexandria database"}, "values": {"filled_shells": {"Ga 4s": {"electrons_per_atom": 1.8, "centre_eV": -6.05, "lower_mark_eV": -7.7, "upper_mark_eV": -2.0}, "Ga 4p": {"electrons_per_atom": 3.5, "centre_eV": -2.66, "lower_mark_eV": -5.2, "upper_mark_eV": -0.6}, "Si 3p": {"electrons_per_atom": 4.0, "centre_eV": -2.78, "lower_mark_eV": -5.1, "upper_mark_eV": -0.7}}, "states_at_the_fermi_level_per_eV_per_atom": 0.4, "mean_states_per_eV_per_atom_in_ranges_from_the_fermi_level": {"−1.5 to 0 eV": 0.36, "−0.3 to 0 eV": 0.36, "0 to 0.3 eV": 0.38, "0 to 1.5 eV": 0.41}, "shares_at_the_fermi_level_percent": {"Si 3p": 10, "Ga 4p": 9, "Ga 4s": 1, "the rest": 80}, "states_at_the_fermi_level_per_eV_per_atom_of_its_element": {"Ga 4s": 0.073, "Ga 4p": 0.56, "Si 3p": 0.66}}, "ground_state": {"method": "r²SCAN", "program": "our DFT code", "energy_above_hull_meV_per_atom": 84, "magnetic_order": "none"}, "notes_on_the_results": {"notes": ["Within 1.5 eV of the Fermi level the density of states, per eV and atom and averaged over about 0.1 eV, is highest (0.46) at +0.90 eV. Within 1.5 eV of the Fermi level it is lowest (0.32) at −0.85 eV.", "The rest of the states lies in shells that aren't named, such as most elements' outer s, or in no orbital, as between the atoms. At the Fermi level it is so large that the named shells are a poor description. Most metals' empty p shells aren't projected on, so their neighbours' counts and shares take in part of that weight.", "The remaining notes are on the crystal's structure and ground state.", "Learned potentials relaxed some other structures of this formula and put them higher, and DFT didn't calculate them, so one may still be lower."]}, "run_times": {"this_property": ["Our DFT code, r²SCAN single point with density of states (16 atoms, 196 k-points, 1,008-point k-mesh for the density of states): 50 s on 16 vCPUs (Intel Xeon)."]}}